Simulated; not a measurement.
{"formula": "In4AsP3", "space_group": "P-43m", "property": "point defect", "of": {"defect": "P vacancy"}, "method": {"name": "r²SCAN+rVV10 supercell at one k-point, searched from several starting structures in PBEsol, corrected for its size, and set against HSE06's band edges, with the energies of the states that are stable or nearly so from a larger supercell of 96 atoms", "program": "VASP 6.6.1, with our DFT code for the band edges and the permittivity, and pydefect 0.10.1 for the correction", "known_error": "Seven anion vacancies' levels were 0.6 eV from measured ones on average; formation energies were 0.5 eV off for Schottky and Frenkel pairs, nearly all in halides, and a like calculation of neutral oxygen vacancies was 0.8 eV off; those tests had no larger supercell."}, "notes": ["Charges from +3 to −3 were calculated, in a supercell of 48 atoms whose images lie 10.3 Å apart. There, at one mean-value k-point, away from Γ, VASP relaxed 21 defect structures with PBEsol, and then, with r²SCAN+rVV10, the best at each charge that the defect held. A relaxation stops, often at its first step in the second functional, once it is predicted to gain under 4 meV more in the first or 8 meV in the second, and that gain is counted. One that runs out of steps may have up to 50 meV left. The size correction (after Kumagai and Oba) uses a static permittivity of 13.1."], "caution": "Some of these results are doubtful; see the notes after them.", "structure": {"cell": {"a": 5.934}, "sites": [["In", "4e", 0.2539, 0.2539, 0.2539], ["As", "1a", 0, 0, 0], ["P", "3c", 0, 0.5, 0.5]], "relaxed_in": "r²SCAN+rVV10", "starting_structure": "an ordered model of a disordered alloy, made by putting other elements into a structure from the Materials Project or the Crystallography Open Database and relaxing it with the learned potential PET-OMat"}, "values": {"host_band_gap_eV": 1.14, "stable_charges": [1, -1], "transition_levels": [{"charges": "+1/-1", "above_valence_band_eV": 0.68, "below_conduction_band_eV": 0.46}], "formation_energy_with_fermi_level_at_valence_band_top_eV": {"+3": 1.31, "+2": 1.52, "+1": 1.3, "0": 2.09, "-1": 2.67, "-2": 4.41}, "formation_energy_with_fermi_level_in_mid_gap_eV": 1.87, "growth_for_these_energies": {"favours_the_defect": "most", "chemical_potentials_from_elements_at_0_K_eV": {"P": -0.7}, "in_equilibrium_with": ["elemental In", "solid InAs from the Materials Project"]}, "opposite_growth": {"chemical_potentials_from_elements_at_0_K_eV": {"P": 0.0}, "in_equilibrium_with": ["elemental P"], "adds_to_formation_energy_eV": 0.7}, "capture_of_a_carrier": {"charge_before": -1, "captures": "hole", "zero_phonon_line_eV": 0.57, "relaxation_energy_eV": 0.21, "mean_phonon_energy_meV": 17, "huang_rhys_factor": 12.2, "classical_barrier_to_nonradiative_capture_eV": 0.16, "emission_peak_if_radiative_eV": 0.37, "emission_width_at_300_K_eV": 0.25}}, "ground_state": {"method": "r²SCAN+rVV10", "program": "our DFT code", "energy_above_hull_meV_per_atom": 4, "magnetic_order": "none"}, "notes_on_the_results": {"notes": ["Aligned by the mean electrostatic potential, HSE06's valence-band top lies 0.21 eV below r²SCAN+rVV10's, and its conduction-band bottom 0.13 eV above r²SCAN+rVV10's, whose gap is 0.81 eV with the supercell's settings. Unless it is said below, a deep level stays put while those edges move, so its depth changes by that edge's shift.", "With r²SCAN+rVV10, VASP also relaxed the states that are stable or nearly so in a larger supercell, of 96 atoms whose images lie 14.5 Å apart, and corrected them likewise. That changed their energies by −0.02 eV at +3, −0.05 eV at +2, −0.07 eV at +1, −0.08 eV at 0 and 0.00 eV at −1. The results include those changes, while the structures, the relaxation that follows a capture and any other state's energy are the first cell's. Counting from the valence-band top, the first cell alone gave (+3/+1) at 0.02 eV; (+1/−1) at 0.65 eV.", "The level (+1/−1) takes more than one electron at once (negative U), and there the charge 0 lies 0.11 eV higher.", "At a charge of +1, its 4 nearest In (at first 2.56 Å away) move by up to 0.5 Å outwards and 0.4 Å inwards. At a charge of −1, its 4 nearest In (at first 2.56 Å away) move about 0.3 Å inwards.", "At a charge of +3 it or the atoms near it can rearrange, but the best such structure that was found misses being stable by 0.01 eV where it comes nearest: its 4 nearest In (at first 2.56 Å away) move about 0.55 Å outwards.", "These energies put the crystal 4 meV per atom above its competing phases of other formulas, which is within the functional's error, so it is taken as level with them, which narrows the chemical potentials' range or fixes them.", "At a charge of −1 the defect can capture a hole from the valence-band top, which frees 0.57 eV. The atoms then move, by 3.9 amu^½ Å in mass-weighted distance, and give 0.21 eV to phonons, so the emission peaks at 0.37 eV. Of that relaxation, 0.03 eV is the correction for the cell's size, mostly for the ions' polarisation beyond it. The motion and its forces are only those within the cell. By the forces that set off that motion, the phonons' mean energy is 17 meV, and so the Huang–Rhys factor is 12. That makes the band 0.14 eV wide at half its height in the cold, and 0.25 eV at 300 K. The two states' parabolas cross 0.16 eV up, which is the classical barrier to capture without light. Any error in HSE06's gap passes into these energies. This capture is at the level (0/−1), 0.57 eV above the valence-band top and 0.57 eV below the conduction-band bottom. That isn't among the levels above, since the state at a charge of 0 misses being stable by 0.11 eV where it comes nearest. In that state, with one unpaired electron and 57% of the atoms' spin on four In and three P, its 4 nearest In (at first 2.56 Å away) move about 0.25 Å inwards. Stiff modes rule the phonons' mean energy, so the Huang–Rhys factor is a lower bound. In our tests in GaN, this method's emission peaks were 0.15 to 0.9 eV too low.", "With the Fermi level at the valence-band top, the formation energy is 6.09 eV at a charge of −3. By these runs that charge is never stable, and in a larger cell the defect may not keep it.", "The remaining notes are on the crystal's structure and ground state.", "At its size, the gap in r²SCAN+rVV10 is typically 20 to 40% too narrow, by our tests, and can be under half the real one."]}, "run_times": {"this_property": ["Our DFT code, r²SCAN single point, 2 runs (8 atoms): 5 s (54 k-points) and 9 s (256 k-points) on 4 vCPUs (AMD EPYC).", "Our DFT code, r²SCAN single point with band energies, 3 runs (8 atoms): from 7 s (108 k-points, bands at 3 k-points) to 14 s (108 k-points, bands at 51 k-points) on 4 vCPUs (AMD EPYC), summing to 28 s.", "Our DFT code, HSE06 single point (8 atoms, 5×5×5 k-mesh): 20 s on 16 vCPUs (AMD EPYC).", "Our DFT code, r²SCAN DFPT Γ-point phonons, permittivity and Born charges with their ground state (8 atoms, 108 k-points, 108-point k-mesh for the density and further k-points of its own for the field's response): 34 s on 16 vCPUs (AMD EPYC).", "pydefect, finite-size charge corrections, 29 runs: 2 to 3 s each on 4 vCPUs, summing to 62 s.", "Its runs, timed or not, include those on the perfect crystal, and any on an element, but not those behind its hull of competing phases."]}}